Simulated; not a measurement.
{"formula": "C7H13Cl2Mo2NO6", "space_group": "P-1", "property": "spin–orbit splittings at the band edges", "method": {"name": "r²SCAN with spin–orbit coupling", "program": "dft", "known_error": "In our tests on 11 semiconductors with no atom heavier than tellurium, r²SCAN's split-off energies were typically 5% under the measured ones (in Carrier and Wei, arXiv:cond-mat/0403409), while its gaps are usually too narrow, and its spin splittings have had only one test against measurement (Sakano et al., arXiv:1205.3005)."}, "notes": ["The bands, and so the gap, were made self-consistent with spin–orbit coupling, with no atom moved.", "The crystal has an inversion, which with time reversal keeps every level twofold, so no band's spins are split.", "Coordinates of k are in the reciprocal axes of the conventional cell.", "The remaining notes are on the crystal's structure and ground state.", "In a crystal of molecules, the gap in r²SCAN+rVV10 was typically 35 to 45% narrower than by G₀W₀ in our tests."], "structure": {"cell": {"a": 8.961, "b": 9.145, "c": 9.57, "alpha": 109.35, "beta": 111.19, "gamma": 97.86}, "sites": [["N", "2i", 0.1176, 0.368, 0.3565], ["H", "2i", 0.0398, 0.5388, 0.7833], ["H", "2i", 0.0396, 0.3509, 0.4109], ["H", "2i", 0.1172, 0.1062, 0.9804], ["H", "2i", 0.132, 0.9047, 0.9265], ["H", "2i", 0.157, 0.5156, 0.0933], ["H", "2i", 0.274, 0.2703, 0.4921], ["H", "2i", 0.3114, 0.067, 0.9974], ["H", "2i", 0.309, 0.7669, 0.0709], ["H", "2i", 0.3489, 0.9613, 0.2253], ["H", "2i", 0.4227, 0.4395, 0.1783], ["H", "2i", 0.4047, 0.1825, 0.8362], ["H", "2i", 0.4096, 0.8072, 0.2857], ["H", "2i", 0.4817, 0.3101, 0.3764], ["Mo", "2i", 0.0148, 0.1575, 0.6656], ["Mo", "2i", 0.2378, 0.8828, 0.5971], ["C", "2i", 0.0783, 0.4337, 0.2467], ["C", "2i", 0.1754, 0.0216, 0.9252], ["C", "2i", 0.1877, 0.4618, 0.1811], ["C", "2i", 0.2578, 0.3236, 0.404], ["C", "2i", 0.3352, 0.419, 0.2287], ["C", "2i", 0.3694, 0.3471, 0.3396], ["C", "2i", 0.3949, 0.8568, 0.1941], ["O", "2i", 0.0295, 0.7111, 0.4592], ["O", "2i", 0.0589, 0.7856, 0.1926], ["O", "2i", 0.1307, 0.002, 0.7599], ["O", "2i", 0.1512, 0.0426, 0.5189], ["O", "2i", 0.3776, 0.84, 0.5219], ["O", "2i", 0.4466, 0.0883, 0.806], ["Cl", "2i", 0.2882, 0.3637, 0.8332], ["Cl", "2i", 0.2981, 0.7254, 0.759]], "relaxed_in": "r²SCAN+rVV10", "starting_structure": "a measured one from the Crystallography Open Database"}, "values": {"r²SCAN_gap_without_the_coupling_eV": 2.32, "r²SCAN_gap_with_the_coupling_eV": 2.32, "valence_top_at": "Γ", "conduction_bottom_at": "zone-boundary point k = (0, 0.5, −0.5)", "valence_spin_splitting_meV": 0, "valence_spin_splitting_coefficient_α_eV_Å": 0, "conduction_spin_splitting_meV": 0, "conduction_spin_splitting_coefficient_α_eV_Å": 0}, "ground_state": {"method": "r²SCAN+rVV10", "program": "dft", "energy_above_hull_meV_per_atom": 160, "magnetic_order": "none"}, "notes_on_the_results": {"notes": ["Without the coupling, neither edge is a threefold level that lies clear of the other bands, so no split-off energy is given."]}, "run_times": {"this_property": ["r²SCAN single point, 2 runs (62 atoms): 13 s (3×3×3 k-mesh) and 69 s (64 k-points) on 16 vCPUs (Intel Xeon).", "r²SCAN single point with band energies, 2 runs (62 atoms, 3×3×3 k-mesh): 29 s (bands at 14 k-points) and 43 s (bands at 76 k-points) on 16 vCPUs (Intel Xeon).", "r²SCAN+SOC single point with band energies (62 atoms, 3×3×3 k-mesh, with a search for the band edges over many further k-points): 65 s on 16 vCPUs (Intel Xeon).", "Together these used 58 vCPU-minutes."]}}